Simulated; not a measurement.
{"what": "Modifying a surface, as before an etch: added HF, on bare amorphous Al₂O₃", "coverage": "11 HF molecules in the cell, which is 9.9 per nm²", "series": "The coverage changes, through 1, 3, 6, 8, 11 and 16 in the cell.", "method": "Plane-wave PAW DFT in our DFT code, with a smooth cutoff centred on 570 eV, a Γ-centred 2×2 mesh, a dipole correction, and Gaussian smearing of 0.02 eV, extrapolated to zero. Slabs and gases were relaxed in r²SCAN+rVV10. RPBE, rev-vdW-DF2 and HSE06 are single points on the r²SCAN+rVV10 structures and lattice, and of those only rev-vdW-DF2 has dispersion. The cell keeps the untreated lattice, so a modified layer can be strained. Energies have no zero-point, thermal or spin–orbit terms, and none is a barrier. Each slab's energy had a search for lower electronic states, spin-polarised ones included (a lighter one in HSE06). Each gas is the lowest of a few shapes, in each functional's own lowest spin, which needn't be the measured ground state.", "starting_surface": "Al₃₆H₆O₅₇, over 110.9 Å². The slab was cut from a glass that the learned potential PET-MAD-S 1.6 quenched from the melt, and that r²SCAN+rVV10 relaxed to zero stress. Its lower part is held, and carries three split water molecules. That potential placed the water, and annealed the slab, and r²SCAN+rVV10 then chose among several forms. This is one patch of 1.1 nm² of one glass, whose sites differ from each other and from other patches'.", "search": "Basin hopping with short anneals, on the learned potentials PET-MAD-XS and PET-MAD-S (1.6), which have no spin, tried 9,743 structures, with the added atoms on the surface, in its bonds and beneath it. From the lowest, 200 more were tried on another learned potential. The lowest structures at a neighbouring coverage (after a further search) and with other added elements were also tried here, first on a learned potential. The surface's own atoms could move, but none was added or lost. A structure didn't count if a molecule had come off (but for a hydride that hydrogen bonds hold), if two like added atoms had bonded, if one lay among the held atoms, or if it stood over 6 Å above the starting top. DFT calculated 20 of them and relaxed 12, with PET-MAD-S choosing the optimiser's steps. The lowest in this cell needn't be the real surface's form, nor one that it can reach.", "known_errors": "This surface's values haven't been checked against measurements. On elemental metals, r²SCAN+rVV10 overbound 14 measured adatoms by a mean 12% of their bonds (0.41 eV), and RPBE erred by 5%. Against nine measured enthalpies of reactions among main-group gases, the bare electronic energies were off by a mean 2% (0.16 eV) in r²SCAN+rVV10, 8% in RPBE, 5% in rev-vdW-DF2 and 2% in HSE06. Against four of tungsten's fluorides, which also lack spin–orbit coupling, r²SCAN+rVV10 overbound by a mean 7% (0.9 eV). Removal energies haven't been checked against measurements, and aren't etch rates. They can jump by several eV between coverages, with how well the hole heals. Of about 1,600 whose remaining atoms another calculation also reached, a fifth were over 10% lower with the rest in its lowest known form. RPBE's removal energies can be far below the others'. In one test each on Si, TiN and HfO₂, relaxing the slabs in RPBE at its own volume raised them by 1, 5 and 19% (up to 0.65 eV), which closed under a fifth of that difference. A second search, twice as hard and from another seed, ended over 0.05 eV a cell above or below the first in 3 of 78 plain overlayers, and in 33 of 76 rebuilt layers. Those 33 differed by a median 3% of the mean reaction energy (0.04 eV), and four by over 10%. On the same structures and one k-point, VASP differed from our DFT code by a mean 0.7% in both 173 reaction energies (0.01 eV) and 100 removal energies (0.03 eV). Lower structures can still have been missed. A rebuilt layer's shift of levels depends on the structure that its search ended in, which all the methods share. In 76 such layers a second search moved it by a mean 22% (0.24 eV) in r²SCAN+rVV10, and by up to 2 eV, with a change of sign. It moved 78 plain overlayers' shifts by a mean 4%, and seven of those by 0.05 to 0.5 eV.", "doubts": ["Some of these results are doubtful; see the notes after them."], "lowest_structure_in_r²SCAN+rVV10": "Back bonds broken in the cell: 12. Added atoms that lie beneath a neighbour, other than H on N, O or a halogen: 5. Atoms other than H, N, O, S and halogens that lie over 1.2 Å from the starting places that they best match: 6 Al (up to 2.9 Å; 2 lifted by over 1.5 Å, and at most 2.4). Still whole: 0 of the 11 HF. New bonds among the surface's own atoms: 8 Al–O. Formed, and still on the surface: 3 H₂O (3 bonded to an atom of the surface).", "reaction_energies_eV (negative is downhill)": [{"reaction": "HF(g) → HF(surface, split or whole)", "mean_from_the_starting_surface": {"r²SCAN+rVV10": -1.62, "RPBE": -1.1, "rev-vdW-DF2": -1.45, "HSE06": -1.37}, "methods_on_its_sign": "they agree", "mean_from_8_to_11_in_the_cell": {"r²SCAN+rVV10": -1.3, "RPBE": -0.45, "rev-vdW-DF2": -1.05, "HSE06": -0.83}}], "taking_off_an_atom": {"about": "The energy to take one atom of the surface into the gas, alone or with ligands from within 5 Å. PET-MAD-S ranked up to 12 unlike atoms that have enough within that reach, mostly with only their own and the nearest others, and DFT relaxed what the easiest of those left behind. That had no further search, so each value is an upper bound on its reaction's energy in this cell. A lone atom was taken from a modified site. Bonds and moves are net changes, since a like atom can drop into the hole. Only these products were tried.", "from_this_surface": [{"leaves_as": "AlF₃(g)", "its_unpaired_electrons_in_r²SCAN+rVV10": 0, "energy_eV": {"r²SCAN+rVV10": 4.52, "RPBE": 3.05, "rev-vdW-DF2": 4.08, "HSE06": 3.82}, "methods_on_the_sign": "they agree", "bonds_cut": {"Al–O": 3, "Al–F": 1}, "net_bonds_gained_by_the_rest": {"Al–O": 3}, "its_ligands": "It had 2 of its 3 ligands, and took 1 from other atoms.", "atoms_tried": 7, "largest_move_of_the_rest_Å": 2.12}, {"leaves_as": "H₂O(g)", "its_unpaired_electrons_in_r²SCAN+rVV10": 0, "energy_eV": {"r²SCAN+rVV10": 1.02, "RPBE": 0.27, "rev-vdW-DF2": 0.85, "HSE06": 0.62}, "methods_on_the_sign": "they agree", "bonds_cut": {"Al–O": 1}, "its_ligands": "It had 2 of its 2 ligands already.", "atoms_tried": 12, "largest_move_of_the_rest_Å": 0.24}]}, "the_modified_layer": {"about": "All in r²SCAN+rVV10, as means over each group. For the surface's own atoms, two numbers are the values before and after the modification. Bonds are judged by distance. A back bond joins two of the starting surface's atoms, other than H and terminal groups, and counts as broken once it's 25% longer or another atom has gone into it. ICOHP (more negative for a stronger covalent bond, and not a bond energy) and the bond order ICOBI come from our DFT code's own, still provisional projection, and compare only between bonds of the same elements. Bader's charges are left out where their basins are in doubt. Löwdin's depend on the projection, and show only trends.", "added_atoms": [{"atoms": "5 F, bonded to 1 Al", "height_over_those_Å": 1.06, "Bader_charge_e": -0.88, "Löwdin_charge_e": -0.55, "F–Al": {"length_Å": 1.687, "range_Å": [1.67, 1.72], "ICOHP_eV": -7.19, "ICOBI": 0.57}}, {"atoms": "4 F, bonded to 2 Al, with at least one of those over 0.6 Å above it", "height_over_those_Å": -0.27, "Bader_charge_e": -0.92, "Löwdin_charge_e": -0.46, "F–Al": {"length_Å": 1.85, "range_Å": [1.74, 1.94], "ICOHP_eV": -4.82, "ICOBI": 0.34}}, {"atoms": "1 F, bonded to 1 Al, with at least one of those over 0.6 Å above it", "height_over_those_Å": -0.85, "Bader_charge_e": -0.89, "Löwdin_charge_e": -0.55, "F–Al": {"length_Å": 1.806, "ICOHP_eV": -5.79, "ICOBI": 0.43}}, {"atoms": "1 F, bonded to 2 Al", "height_over_those_Å": 0.72, "Bader_charge_e": -0.91, "Löwdin_charge_e": -0.45, "F–Al": {"length_Å": 1.789, "ICOHP_eV": -5.31, "ICOBI": 0.38}}, {"atoms": "11 H, bonded to 1 O", "height_over_those_Å": 0.24, "Bader_charge_e": 0.64, "Löwdin_charge_e": 0.42, "H–O": {"length_Å": 0.974, "ICOHP_eV": -9.29, "ICOBI": 0.76}}], "lowest_and_highest_added_atom_over_the_starting_top_Å": [-3.47, 1.7], "mean_distance_to_the_nearest_like_added_atom_Å": {"H": 2.13, "F": 2.78}, "the_surface's_atoms": [{"atoms": "7 Al, bonded to 1 F of the added atoms", "rise_Å": 0.15, "Bader_charge_e": [2.58, 2.6], "change_of_Löwdin_charge_e": 0.01, "back_bonds_an_atom": {"before": 4.4, "kept": 3.9, "broken": 0.6, "new": {"O": 0.3}}, "kept_back_bonds": {"to": "O", "length_Å": [1.81, 1.852], "ICOHP_eV": [-5.74, -5.37], "ICOBI": [0.522, 0.479]}}, {"atoms": "1 Al, bonded to 2 F of the added atoms", "rise_Å": 1.3, "Bader_charge_e": [2.58, 2.61], "change_of_Löwdin_charge_e": 0.05, "back_bonds_an_atom": {"before": 4.0, "kept": 3.0, "broken": 1.0}, "kept_back_bonds": {"to": "O", "length_Å": [1.77, 1.877], "ICOHP_eV": [-6.47, -4.99], "ICOBI": [0.626, 0.448]}}, {"atoms": "2 lifted Al, bonded to 2 F of the added atoms", "rise_Å": 2.07, "Bader_charge_e": [2.57, 2.62], "change_of_Löwdin_charge_e": 0.08, "back_bonds_an_atom": {"before": 4.0, "kept": 1.5, "broken": 2.5, "new": {"O": 1.5}}, "kept_back_bonds": {"to": "O", "length_Å": [1.732, 1.879], "ICOHP_eV": [-6.7, -5.06], "ICOBI": [0.639, 0.456]}}, {"atoms": "1 Al, bonded to 3 F of the added atoms", "rise_Å": -0.04, "Bader_charge_e": [2.57, 2.62], "change_of_Löwdin_charge_e": 0.08, "back_bonds_an_atom": {"before": 4.0, "kept": 2.0, "broken": 2.0}, "kept_back_bonds": {"to": "O", "length_Å": [1.714, 1.749], "ICOHP_eV": [-7.08, -6.35], "ICOBI": [0.674, 0.574]}}, {"atoms": "4 O, bonded to 1 H of the added atoms", "rise_Å": -0.04, "Bader_charge_e": [-1.71, -1.51], "change_of_Löwdin_charge_e": 0.12, "back_bonds_an_atom": {"before": 2.5, "kept": 1.8, "broken": 0.8, "new": {"Al": 0.2}}, "kept_back_bonds": {"to": "Al", "length_Å": [1.746, 1.844], "ICOHP_eV": [-6.83, -5.42], "ICOBI": [0.672, 0.471]}}, {"atoms": "1 lifted O, bonded to 1 H of the added atoms", "rise_Å": 1.66, "Bader_charge_e": [-1.69, -1.47], "change_of_Löwdin_charge_e": 0.09, "back_bonds_an_atom": {"before": 2.0, "kept": 2.0}, "kept_back_bonds": {"to": "Al", "length_Å": [1.685, 1.871], "ICOHP_eV": [-7.73, -5.18], "ICOBI": [0.757, 0.462]}}, {"atoms": "3 lifted O, bonded to 2 H of the added atoms", "rise_Å": 3.06, "Bader_charge_e": [-1.72, -1.29], "change_of_Löwdin_charge_e": 0.22, "back_bonds_an_atom": {"before": 2.7, "kept": 0.3, "broken": 2.3, "new": {"Al": 0.7}}, "kept_back_bonds": {"to": "Al", "length_Å": [1.726, 1.958], "ICOHP_eV": [-7.02, -4.24], "ICOBI": [0.684, 0.365]}}], "broken_back_bonds_in_the_cell": 12}, "levels_eV": {"about": "The edges are the highest filled and lowest empty levels on the mesh, from the vacuum over the top face. The whole slab's are often states of its untreated back, so the upper half's take only levels with a third or more of their weight above about the starting slab's middle, and can jump by 1 eV or more as a level crosses that share. They are a thin slab's, which may be surface states, and aren't the bulk's ionisation energy or electron affinity.", "edges": {"r²SCAN+rVV10": {"before": {"whole_slab": [-7.21, -2.87], "upper_half": [-7.21, -2.87]}, "after": {"whole_slab": [-7.56, -2.75], "upper_half": [-7.56, -1.94]}}, "HSE06": {"before": {"whole_slab": [-8.04, -2.64], "upper_half": [-8.04, -2.64]}, "after": {"whole_slab": [-8.43, -2.58], "upper_half": [-8.44, -1.85]}}}, "rise_of_the_vacuum_level_over_the_held_atoms'_potential": {"r²SCAN+rVV10": 0.09, "RPBE": 0.12, "rev-vdW-DF2": 0.07, "HSE06": 0.13}}, "other_structures": {"others_that_r²SCAN+rVV10_relaxed_to_within_0.01_to_0.2_eV_a_cell": 5, "some_with_other_sites_or_bonds (which needn't be the next lowest)": [{"r²SCAN+rVV10_energy_above_this_one_eV_a_cell": 0.04, "added_atoms": "11 H bonded to 1 O; 5 F bonded to 1 Al; 3 F bonded to 2 Al, with at least one of those over 0.6 Å above it; 2 F bonded to 1 Al, with at least one of those over 0.6 Å above it; 1 F bonded to 2 Al. Broken bonds of the surface's own: 13. New ones: 7."}, {"r²SCAN+rVV10_energy_above_this_one_eV_a_cell": 4.35, "added_atoms": "6 H bonded to 1 F; 5 F bonded to 1 Al; 5 H bonded to 1 O; 4 F bonded to 1 H; 2 F bonded to 1 Al and 1 H. Broken bonds of the surface's own: 0. New ones: 1."}]}, "structure": {"about": "Relaxed in r²SCAN+rVV10, in Cartesian Å, and without its 35 deepest atoms.", "cell": [[10.363, 0.0, 0.0], [-0.074, 10.699, 0.0], [0.0, 0.0, 30.0]], "added": ["H 8.77 1.47 13.79", "F 3.92 4.98 13.56", "H 2.40 5.73 13.56", "F 3.33 8.11 13.45", "H 5.80 10.33 13.42", "F 0.18 3.76 13.29", "H 5.82 1.19 13.19", "F 5.04 2.62 13.00", "H 0.96 5.63 12.92", "F 8.35 9.56 12.62", "H 0.47 0.13 12.41", "H 8.53 7.57 12.37", "H 1.89 0.02 11.79", "F 3.04 9.17 11.21", "H 7.11 2.61 11.05", "H 0.92 8.83 10.86", "F 9.16 0.31 10.62", "F 4.47 1.69 10.57", "H 3.22 8.45 9.58", "F 1.79 3.61 9.15", "F 8.12 3.22 9.02", "F 4.26 3.34 8.62"], "others": ["O 6.41 0.41 13.26", "O 1.69 6.24 13.11", "O 8.82 1.56 12.84", "Al 4.51 4.06 12.29", "Al 9.55 3.05 12.15", "Al 2.51 7.67 12.06", "O 8.75 6.71 11.97", "O 1.12 0.61 11.87", "Al 7.76 0.26 11.85", "O 8.42 4.15 11.40", "O 5.77 4.89 11.37", "O 0.83 7.97 11.33", "Al 7.48 5.65 11.15", "O 3.19 3.88 11.08", "O 6.94 1.67 10.94", "O 3.34 6.50 10.93", "O 6.41 7.14 10.73", "O 6.47 10.00 10.71", "O 0.48 5.37 10.58", "O 10.27 2.67 10.57", "Al 9.87 6.93 10.49", "Al 5.00 6.17 10.35", "Al 2.18 5.16 10.24", "Al 0.39 1.04 9.95", "Al 5.80 0.71 9.90", "Al 6.99 8.54 9.89", "O 8.73 8.44 9.86", "Al 3.15 2.64 9.79", "Al 9.58 4.20 9.78", "O 0.87 10.00 9.56", "O 8.56 5.83 9.54", "O 2.19 1.26 9.47", "Al 9.99 9.05 8.87", "Al 2.56 10.41 8.68", "O 4.44 10.67 8.68", "O 0.27 7.36 8.67", "O 2.91 8.58 8.66", "O 5.23 5.82 8.66", "O 2.58 5.74 8.59", "O 6.91 0.67 8.44", "O 9.83 1.25 8.27", "O 6.29 8.46 8.18", "Al 1.95 7.23 8.04", "Al 8.17 1.80 8.01", "O 10.05 4.57 7.92", "Al 8.89 5.94 7.73", "Al 5.81 10.13 7.66", "Al 4.01 4.95 7.60", "O 9.97 9.60 7.25", "Al 5.88 6.84 7.18", "O 7.27 5.50 7.12", "O 1.94 10.63 6.96", "Al 0.95 4.02 6.78", "Al 0.23 0.58 6.74", "O 4.10 6.63 6.67", "O 2.73 4.05 6.62", "O 7.60 2.53 6.50", "O 9.01 7.10 6.36", "O 1.59 7.61 6.33", "O 0.80 2.33 6.24", "O 5.13 4.17 6.17", "Al 10.31 8.27 6.16", "Al 6.88 4.15 6.11", "O 5.97 10.43 5.97"]}, "notes_on_the_results": {"doubts": ["An added atom is bonded to a held one, so the slab is thin for this layer."]}, "run_times": ["r²SCAN+rVV10 relaxation of the starting surface in our DFT code, with other functionals' single points (99 atoms): 1,185 s on 16 vCPUs (Intel Xeon).", "r²SCAN+rVV10 relaxations of a gas in our DFT code, with other functionals' single points, 3 runs (2 to 4 atoms): 85 to 1,851 s each on 8 vCPUs (AMD EPYC).", "relaxations with the treatment undone, on the learned potential PET-MAD-S (1.6): 38 s on 16 vCPUs (Intel Xeon 6975P-C).", "HSE06 single points in our DFT code, from r²SCAN+rVV10's states (99 atoms): 407 s on 32 vCPUs (Intel Xeon).", "basin hopping on the learned potentials PET-MAD-XS and PET-MAD-S (1.6), 3 runs (121 atoms): 4,047 to 5,508 s each on 16 vCPUs (AMD EPYC).", "random changes to structures, with no calculation: 10 s on 4 vCPUs (AMD EPYC).", "relaxations with a learned potential, and not DFT, 7 runs (121 atoms): 2 to 30 s each on one shared H100.", "r²SCAN+rVV10 relaxations of a coverage's candidates in our DFT code, with other functionals' single points, 2 runs (121 atoms): 706 to 1,956 s each on 16 vCPUs (AMD EPYC, Intel Xeon Platinum 8488C).", "r²SCAN+rVV10 relaxations of the surfaces that products leave behind, in our DFT code, with other functionals' single points (118 atoms): 1,637 s on 16 vCPUs (Intel Xeon).", "HSE06 single points in our DFT code, from r²SCAN+rVV10's states (121 atoms): 58 s on one H100."]}